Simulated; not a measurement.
{"formula": "Ba2SmInSe5", "space_group": "Cmc2_1", "property": "an insulator's band gap by Slater's half-occupation idea, a semilocal stand-in for GW", "method": {"name": "the DFT-1/2 method, starting from the crystal as relaxed in r²SCAN+rVV10", "program": "VASP 6.6.1; Quantum ESPRESSO 7.5 for the free atoms' tabulated potentials", "run_in": "PBEsol-1/2", "in_general": "Ferreira, Marques and Teles's method (2008) adds to PBEsol the change in an atom's potential on losing half an electron, cut off to give the widest gap. It is self-consistent, without spin–orbit coupling. Against Tran and Blaha's measured gaps (2017), ours average 0.3 eV too wide for 32 semiconductors (at worst 1.0), and too narrow for five wide-gap oxides (0.5), seven wide-gap halides (1.0), and copper(I) oxide and halides (0.9). Quantum ESPRESSO's atomic code gives that change in the potential, and VASP the levels. Our own scripts trim the change, add it to the PAW data, choose the shells and radii, and find the band edges.", "caveats": ["Its base functional and its rule for d shells were kept here partly because the alternatives overshot measured gaps further, and this crystal may have been among those compared.", "Our PAW files hold the 4f electrons of Sm in the core, as those of a trivalent ion, so its 4f moments and levels are left out unless a method treats that shell by name."]}, "structure": {"cell": {"a": 4.302, "b": 18.905, "c": 13.325}, "sites": [["Ba", "4a", 0, 0.1164, 0], ["Ba", "4a", 0, 0.1312, 0.3675], ["Sm", "4a", 0, 0.211, 0.6646], ["In", "4a", 0, 0.4486, 0.2449], ["Se", "4a", 0, 0.0481, 0.6322], ["Se", "4a", 0, 0.2909, 0.021], ["Se", "4a", 0, 0.3143, 0.3158], ["Se", "4a", 0, 0.3588, 0.6813], ["Se", "4a", 0, 0.4948, 0.9166]], "relaxed_in": "r²SCAN+rVV10", "starting_structure": "a measured one from the Crystallography Open Database"}, "values": {"band_gap_in_PBEsol-1/2_in_eV": 2.08, "excess_of_the_least_direct_gap_over_the_band_gap_in_PBEsol-1/2_in_eV": 0}, "notes_on_the_results": {"notes": ["Band gap in PBEsol-1/2, by VASP, on the structure that r²SCAN+rVV10 gave: 2.08 eV, direct, at Γ.", "In plain PBEsol, the valence top's projection on the atoms' orbitals is 94% Se p. Half an electron was taken from Se 4p.", "The radius was scanned on a coarser k-mesh, where plain PBEsol gives a gap of 1.03 eV. With Se 4p's potential cut off at 1.66, 1.94 and 2.27 Å, the gap is 1.87, 2.07 and 1.97 eV, so 1.99 Å was taken, at the peak of a curve through those.", "With the correction, the projection is 94% Se p at the valence top, and 51% In s, 27% Se p and 14% Se s at the conduction bottom.", "Band gap in r²SCAN+rVV10 itself, by our DFT code in the ground state: 1.51 eV, direct, at Γ."]}, "run_times": {"this_calculation": ["VASP, PBEsol-1/2 ground state and band-edge search, with the coarser runs that choose the correction (18 atoms, 20 k-points): 12 min on 16 vCPUs (AMD EPYC)."]}}